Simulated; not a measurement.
{"formula": "Cs2NaBrF6", "space_group": "I4/mmm", "property": "spin–orbit splittings at the band edges", "method": {"name": "r²SCAN with spin–orbit coupling", "program": "dft", "known_error": "In our tests on 11 semiconductors with no atom heavier than tellurium, r²SCAN's split-off energies were typically 5% under the measured ones (in Carrier and Wei, arXiv:cond-mat/0403409), while its gaps are usually too narrow, and its spin splittings have had only one test against measurement (Sakano et al., arXiv:1205.3005)."}, "notes": ["The bands, and so the gap, were made self-consistent with spin–orbit coupling, with no atom moved.", "The crystal has an inversion, which with time reversal keeps every level twofold, so no band's spins are split.", "Coordinates of k are in the reciprocal axes of the conventional cell.", "The remaining notes are on the crystal's structure and ground state.", "The gap of a halide in r²SCAN is typically 25 to 35% too narrow, by our tests."], "structure": {"cell": {"a": 5.971, "c": 10.816}, "sites": [["Cs", "4d", 0, 0.5, 0.25], ["Na", "2a", 0, 0, 0], ["Br", "2b", 0, 0, 0.5], ["F", "4e", 0, 0, 0.2019], ["F", "8h", 0.2739, 0.2739, 0]], "relaxed_in": "r²SCAN", "starting_structure": "a calculated one from the Alexandria database"}, "values": {"r²SCAN_gap_without_the_coupling_eV": 3.27, "r²SCAN_gap_with_the_coupling_eV": 3.18, "valence_top_at": "zone-boundary point k = (0, 0, 1)", "conduction_bottom_at": "near k = (0.37, 0, 0.04)", "valence_spin_splitting_meV": 0, "valence_spin_splitting_coefficient_α_eV_Å": 0, "conduction_spin_splitting_meV": 0, "conduction_spin_splitting_coefficient_α_eV_Å": 0}, "ground_state": {"method": "r²SCAN", "program": "dft", "energy_above_hull_meV_per_atom": 33, "magnetic_order": "none"}, "notes_on_the_results": {"notes": ["Without the coupling, neither edge is a threefold level that lies clear of the other bands, so no split-off energy is given."]}, "run_times": {"this_property": ["r²SCAN+SOC single point with band energies (10 atoms, 75 k-points, with a search for the band edges over many further k-points): 12 s on 16 vCPUs (Intel Xeon)."]}}